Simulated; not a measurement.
{"molecule": "Ti(OH)3", "what": "How trihydroxotitanium ionises, takes up an electron and breaks into ions, in the gas", "formula": "H3O3Ti", "ligands": {"OH": "hydroxo"}, "about": "Each species is calculated as one molecule in vacuum, in its lowest form found. Molecules are chosen to fill series, and some have never been made.", "series": ["The ions of M(OH)3, in the gas", "The ions of Ti(OH)2X, in the gas", "The ions of TiX3, in the gas", "The ions of TiF₃₋ₙ(OH)ₙ, in the gas", "The ions of TiCl₃₋ₙ(OH)ₙ, in the gas", "The ions of Ti(NMe2)₃₋ₙ(OH)ₙ, in the gas", "The ions of Ti(OH)ₙ, in the gas", "Ions by the loss of OH from M(OH)3, in the gas", "Ions by the loss of OH from Ti(OH)2X, in the gas", "Ions by the loss of X from Ti(OH)2X, in the gas", "Ions by the loss of X from TiX3, in the gas", "Ions by the loss of OH from TiF₃₋ₙ(OH)ₙ, in the gas", "Ions by the loss of OH from TiCl₃₋ₙ(OH)ₙ, in the gas", "Ions by the loss of OH from Ti(NMe2)₃₋ₙ(OH)ₙ, in the gas", "Ions by the loss of OH from Ti(OH)ₙ, in the gas"], "method": {"program": "PySCF 2.15.1, with density fitting. Our own code converges most of its orbitals, by direct minimisation, moves the atoms, and does some of its sums in a faster order.", "structures": "Relaxed in ωB97X-D3(BJ) and def2-TZVP (def2-SVP on C and H past 12 atoms), with core potentials beyond Kr, and with diffuse s and p functions for an anion. Differences of its forces gave the harmonic vibrations. Hirshfeld's charges and spins rest on spherical, spin-restricted Hartree–Fock atoms in their ground configurations, with fractional fillings.", "search": "A neutral's shapes, conformers and spins were searched with the learned potential OrbMol-v2, and then with DFT. Each ion was relaxed in its likely spins, first in def2-SVP, from the neutral's structure, from forms that the potential proposed and, with up to 8 atoms, from stretched and bent ones. It's the lowest form that any start reached, even if its bonds changed. Other isomers weren't searched for, and may lie lower.", "energies": "Differences of single points on those structures, with all electrons and scalar relativity (X2C), in x2c-TZVPPall with diffuse s, p and d functions (on H, x2c-TZVPall with a diffuse s). Each electronic state is the lowest found in ωB97X-D3(BJ), and the other methods start from it. Open shells are unrestricted, and so is a singlet where that was found to lower it. The main method is ωB97M-V, whose VV10 term is added after convergence, and B2GP-PLYP is a double hybrid. Each species has the spin that is lowest in ωB97M-V, unless all three other functionals put another lower. PBE0, and r²SCAN more so, tend to spread a hole or an extra electron too widely, which makes such ions too stable. An anion counts only if it holds its electron, in ωB97M-V and at its own structure, since the energy of one that doesn't depends on the basis.", "CCSD(T)": "On BHandHLYP's determinant of the same state, in x2c-QZVPPall with diffuse s to f functions (on H, x2c-TZVPPall with diffuse s and p). The empty orbitals are cut to the natural ones with fillings over about 10⁻⁴, and MP2 adds the rest. The valence is correlated, with the outer core of groups 1 to 12 and the filled d shell of groups 13 and 14. It isn't extrapolated to a complete basis.", "shared_terms": "Every method's value includes the same spin–orbit shift, from two-component X2C with Boettger's screening, in a split-valence basis, with 30% exact and 70% non-collinear Slater exchange, whose spin part is scaled where a transition metal's spin would otherwise change. In tests that scaling itself lowered a state by up to 0.14 eV (2% of an ionisation energy), and which states had it isn't recorded. The shift can also miss much of a degenerate level's lowering, which matters most in small radicals of heavy metals. Adiabatic values and thresholds are for 0 K, with the same unscaled zero-point energies. Vertical ones have none. An affinity is positive where the anion lies below the neutral.", "neutrals_whose_search_was_refined_in_PBE0-D3(BJ)_in_dft": ["Ti(OH)3", "Ti(OH)2", "OH"]}, "checks_against_measurements": ["On 24 measured vertical ionisation energies of transition metals' compounds (d⁰ and d¹⁰ halides and oxides, metallocenes and two carbonyls), ωB97M-V is off by a mean of 0.22 eV (2.3%), which passes the limit of 5% that was set beforehand, as do its trends. It had no case like this one, so this counts as unchecked.", "On 23 measured adiabatic ionisation energies of transition metals' compounds (small oxides, carbonyls, Cp compounds and three monofluorides), ωB97M-V is off by a mean of 0.22 eV (2.9%), which passes the limit of 5% that was set beforehand, as do its trends. It had no case like this one, so this counts as unchecked.", "On 36 measured adiabatic electron affinities of transition metals' compounds (mostly oxides and carbonyls, with only two halides), ωB97M-V is off by a mean of 0.20 eV (9.8%), which passes the limit of 12% that was set beforehand, as do its trends. It had no case like this one, so this counts as unchecked.", "On 14 measured vertical detachment energies (two thirds of them of metal halides' closed-shell anions), ωB97M-V is off by a mean of 0.13 eV (2.7%), but that is too few to judge. It gave no value for 1 more. Its mean signed error is -2.0%, and its largest is 0.22 eV. Its differences between related molecules are 17% off, and 5 of the 5 that are clearly not zero have the right sign. The other methods' mean errors are PBE0-D3(BJ) 11.1% on 14, r²SCAN-D4 15.0% on 14, B2GP-PLYP-D3(BJ) 5.4% on 14, CCSD(T) 1.2% on 14.", "On 16 measured thresholds of dissociative ionisation (of halomethanes, three hydrides and three carbonyls), ωB97M-V is off by a mean of 0.25 eV (2.1%), which passes the limit of 3% that was set beforehand, as do its trends. It had no case like this one, so this counts as unchecked.", "Vertical affinities and the other thresholds have no check of their own."], "check_of_the_search": "120 of these molecules, of up to 25 atoms, were drawn at random and calculated again from other starts, with twice the search. Of 63 main-group ones, 59 kept their ionisation energies and adiabatic affinity within 0.05 eV (about 0.5% of an ionisation energy), and in 1 a value changed by over 0.2 eV or only one search found the ion. Of 57 with a transition metal, 54 kept their ionisation energies and adiabatic affinity within 0.05 eV (about 0.5% of an ionisation energy), and in none a value changed by over 0.2 eV or only one search found the ion.", "check_in_a_second_code": "Psi4 1.11 repeated ωB97M-V's single points for 56 small molecules drawn at random, from its own first guess and with no search for the electronic state. Of 99 adiabatic ionisation energies and affinities, 88 agree within 0.02 eV (about 0.2% of an ionisation energy, or 1% of an affinity), and 9 differ by over 0.1 eV. In 8 of those Psi4's total energies are the higher, as they would be if it stopped in a higher state. The median difference is 0.3 meV. ", "ionisation": {"vertical_ionisation_energy": {"eV": {"ωB97M-V": 7.77, "PBE0-D3(BJ)": 7.67, "r²SCAN-D4": 7.37, "B2GP-PLYP-D3(BJ)": 7.52, "CCSD(T)": 7.61}, "agreement": "They agree on its sign, and span 0.40 eV (5% of ωB97M-V's).", "of_which_eV": {"spin–orbit": 0.0}}, "adiabatic_ionisation_energy": {"eV": {"ωB97M-V": 7.46, "PBE0-D3(BJ)": 7.34, "r²SCAN-D4": 7.13, "B2GP-PLYP-D3(BJ)": 7.28, "CCSD(T)": 7.37}, "agreement": "They agree on its sign, and span 0.33 eV (4% of ωB97M-V's).", "of_which_eV": {"zero-point": 0.05, "spin–orbit": 0.0}}, "the_ion's_relaxation_from_the_neutral's_structure_in_ωB97M-V_eV": -0.36, "the_orbital_that_is_emptied_in_ωB97M-V": {"percent_on": {"Ti 3d": 76, "Ti 4s": 16, "beyond the free atoms' filled and partly filled shells": 5}, "rms_radius_Å": 1.2, "without_that_electron_it_is_a": "singlet"}}, "attachment": {"adiabatic_electron_affinity": {"eV": {"ωB97M-V": 0.18, "PBE0-D3(BJ)": 0.06, "r²SCAN-D4": 0.12, "B2GP-PLYP-D3(BJ)": 0.18, "CCSD(T)": 0.3}, "agreement": "They agree on its sign, and span 0.24 eV (133% of ωB97M-V's).", "of_which_eV": {"zero-point": 0.08, "spin–orbit": 0.0}}, "anion's_vertical_detachment_energy": {"eV": {"ωB97M-V": 0.93, "PBE0-D3(BJ)": 0.79, "r²SCAN-D4": 0.8, "B2GP-PLYP-D3(BJ)": 0.93, "CCSD(T)": 1.06}, "agreement": "They agree on its sign, and span 0.27 eV (29% of ωB97M-V's).", "of_which_eV": {"spin–orbit": 0.0}}, "the_extra_electron's_orbital_in_the_relaxed_anion_in_ωB97M-V": {"percent_on": {"Ti 3d": 61, "Ti 4s": 30, "beyond the free atoms' filled and partly filled shells": 5}, "rms_radius_Å": 1.8, "without_that_electron_it_is_a": "doublet"}, "notes": ["At the neutral's structure, Ti(OH)3⁻ isn't bound in these calculations, so no vertical affinity is given."]}, "breaking": {"a_threshold_is": "The least energy that an electron has to bring, for two parts at rest in their lowest forms. An ion can appear later than that, since no barrier or rate of breaking is calculated, and attachment happens only at the molecule's resonances, which aren't calculated either. A negative threshold means that the step gives out energy. To break a bond into neutrals or an ion pair, an electron usually has to excite the molecule first, which can take several eV more than the energy given. Only the breaks that are listed were calculated, and another, such as one within a ligand or the loss of H2 or HX, may need less.", "breaks": [{"parts": [{"species": "Ti(OH)2", "name": "dihydroxotitanium", "spins": {"Ti(OH)2": "triplet"}, "notes": ["Its ions weren't calculated here."]}, {"species": "OH", "name": "hydroxyl radical", "spins": {"OH": "doublet", "OH⁺": "triplet", "OH⁻": "singlet"}, "in_ωB97M-V_eV": {"adiabatic ionisation energy": 12.98, "adiabatic electron affinity": 1.7}}], "thresholds": [{"bond dissociation energy at 0 K": "Ti(OH)3 → Ti(OH)2 + OH", "eV": {"ωB97M-V": 5.05, "PBE0-D3(BJ)": 4.96, "r²SCAN-D4": 5.11, "B2GP-PLYP-D3(BJ)": 5.06, "CCSD(T)": 5.23}, "agreement": "They agree on its sign, and span 0.27 eV (5% of ωB97M-V's).", "of_which_eV": {"zero-point": -0.1, "spin–orbit": 0.0}}, {"dissociative ionisation": "e⁻ + Ti(OH)3 → Ti(OH)2 + OH⁺ + 2 e⁻", "eV": {"ωB97M-V": 18.03, "PBE0-D3(BJ)": 17.92, "r²SCAN-D4": 18.1, "B2GP-PLYP-D3(BJ)": 17.99, "CCSD(T)": 18.15}, "agreement": "They agree on its sign, and span 0.23 eV (1% of ωB97M-V's).", "of_which_eV": {"zero-point": -0.14, "spin–orbit": 0.0}, "dissociation_energy_of_Ti(OH)3⁺_into_these_in_ωB97M-V_eV": 10.57}, {"dissociative attachment": "e⁻ + Ti(OH)3 → Ti(OH)2 + OH⁻", "eV": {"ωB97M-V": 3.35, "PBE0-D3(BJ)": 3.38, "r²SCAN-D4": 3.5, "B2GP-PLYP-D3(BJ)": 3.32, "CCSD(T)": 3.45}, "agreement": "They agree on its sign, and span 0.18 eV (5% of ωB97M-V's).", "of_which_eV": {"zero-point": -0.1, "spin–orbit": 0.0}, "dissociation_energy_of_Ti(OH)3⁻_into_these_in_ωB97M-V_eV": 3.53}]}], "notes": ["Some or all of the channels that give an ion of Ti(OH)2 are missing here, and they may need much less than those given."]}, "structures": [{"species": "Ti(OH)3", "spin": "doublet", "⟨S²⟩_in_ωB97M-V": 0.75, "in_ωB97X-D3(BJ)": {"parts": [{"part": "Ti", "count": 1, "Hirshfeld_charge_e": 0.62, "Hirshfeld_spin": 0.98}, {"part": "OH", "count": 3, "distances_Å": {"Ti–O": 1.811}, "Hirshfeld_charge_e": -0.21, "Hirshfeld_spin": 0.01}], "angles_degrees": {"O–Ti–O": [120]}, "zero_point_energy_eV": 1.025, "harmonic_wavenumbers_cm⁻¹": "119 165 169 238 281 288 331 338 389 686 779 779 3992 3992 3997", "atoms_Å": "Ti 0.000 0.000 0.000; O 1.700 -0.215 -0.586; H 2.515 -0.704 -0.666; O -0.910 1.512 -0.407; H -0.987 2.371 -0.816; O -0.788 -1.295 0.991; H -1.520 -1.667 1.477"}}, {"species": "Ti(OH)3⁺", "spin": "singlet", "spins_relaxed": ["singlet", "triplet"], "starts_relaxed": {"by the learned potential": 32, "by DFT": 7}, "in_ωB97X-D3(BJ)": {"parts": [{"part": "Ti", "count": 1, "Hirshfeld_charge_e": 1.08}, {"part": "OH", "count": 3, "distances_Å": {"Ti–O": 1.73}, "Hirshfeld_charge_e": -0.03}], "angles_degrees": {"O–Ti–O": [117]}, "zero_point_energy_eV": 1.075, "harmonic_wavenumbers_cm⁻¹": "91 207 210 292 381 388 494 498 546 838 924 924 3845 3846 3864", "atoms_Å": "Ti 0.000 0.000 0.000; O 1.705 -0.121 -0.269; H 2.575 -0.504 -0.104; O -0.693 1.584 -0.058; H -0.640 2.543 -0.150; O -0.696 -1.117 1.123; H -1.318 -1.361 1.819"}}, {"species": "Ti(OH)3⁻", "spin": "singlet", "spins_relaxed": ["singlet", "triplet"], "electronic_energies_of_other_low_spins_over_this_one_eV": {"triplet": {"ωB97M-V": 0.23, "PBE0-D3(BJ)": 0.04, "r²SCAN-D4": 0.16, "B2GP-PLYP-D3(BJ)": 0.24}}, "starts_relaxed": {"by the learned potential": 56, "by DFT": 14}, "in_ωB97X-D3(BJ)": {"parts": [{"part": "Ti", "count": 1, "Hirshfeld_charge_e": 0.04}, {"part": "OH", "count": 3, "distances_Å": {"Ti–O": 1.89}, "Hirshfeld_charge_e": -0.35}], "angles_degrees": {"O–Ti–O": [119, 120]}, "zero_point_energy_eV": 0.945, "harmonic_wavenumbers_cm⁻¹": "87 126 129 132 194 197 335 340 371 570 652 652 3815 3816 3828", "atoms_Å": "Ti 0.000 0.000 0.000; O 1.715 -0.428 -0.667; H 2.400 -0.182 -0.033; O -0.856 1.584 -0.576; H -0.713 2.296 0.059; O -1.004 -1.326 0.897; H -0.940 -1.213 1.853"}}], "run_times": ["ωB97X-D3(BJ) relaxations of a neutral species, with its vibrations, and its single points in four functionals and with spin–orbit coupling, and its ions at that structure, its Hartree–Fock orbitals and its dipole in small fields, in PySCF, 2 runs (2 to 7 atoms): 21 to 659 s each on 4 vCPUs (AMD EPYC).", "CCSD(T) in a quadruple-zeta basis, in PySCF, 5 runs (7 atoms): 57 to 344 s each on 16 vCPUs (AMD EPYC, Intel Xeon).", "search over the ions' shapes, conformers and spins, with the learned potential OrbMol-v2 (7 atoms): 49 s on 4 vCPUs (Intel Xeon).", "ωB97X-D3(BJ) relaxations of a cation, with its vibrations, and its single points in four functionals and with spin–orbit coupling, in PySCF, 2 runs (2 to 7 atoms): 16 to 381 s each on 4 vCPUs (AMD EPYC).", "ωB97X-D3(BJ) relaxations of an anion, with its vibrations, and its single points in four functionals and with spin–orbit coupling, in PySCF, 2 runs (2 to 7 atoms): 16 to 1,124 s each on 4 vCPUs (AMD EPYC).", "ωB97X-D3(BJ) relaxations of a neutral species, with its vibrations, and its single points in four functionals and with spin–orbit coupling, in PySCF (5 atoms): 283 s on 4 vCPUs (AMD EPYC).", "CCSD(T) in a quadruple-zeta basis, in PySCF (5 atoms): 172 s on 8 vCPUs (AMD EPYC).", "CCSD(T) in a quadruple-zeta basis, in PySCF, 3 runs (2 atoms): 8 s each on 4 vCPUs (AMD EPYC)."]}